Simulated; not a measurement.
{"formula": "NaSrAg2Te4", "space_group": "I4mm", "property": "plasma frequency and Fermi velocity", "method": {"name": "r²SCAN+rVV10", "program": "The DFT code and BoltzTraP2 26.3.1", "known_error": "In our tests on 28 metals, its plasma frequencies missed the measured ones by 13% in the median and were mostly too high, most of all in the magnets Fe and FeSn, at 1.7 and 2.6 times the measured."}, "notes": ["BoltzTraP2 interpolated the bands from 13107 irreducible k-points. The sums over the Fermi surface are at 300 K, without spin–orbit coupling. The plasma frequency is Drude's, unscreened. All electrons are taken to have one mean free path λ, which isn't calculated. Correlations that make electrons heavier are left out."], "caution": "Some of these results are doubtful; see the notes after them.", "structure": {"cell": {"a": 4.424, "c": 22.753}, "sites": [["Na", "2a", 0, 0, 0], ["Ag", "4b", 0, 0.5, 0.1227], ["Sr", "2a", 0, 0, 0.7593], ["Te", "2a", 0, 0, 0.2091], ["Te", "2a", 0, 0, 0.544], ["Te", "4b", 0, 0.5, 0.3773]], "relaxed_in": "r²SCAN+rVV10", "starting_structure": "a calculated one, made by putting other elements into a structure from the Materials Project or the Crystallography Open Database and relaxing it with the learned potential PET-OMat"}, "values": {"plasma_frequency_eV": 4.53, "rms_fermi_velocity_1e5_m_per_s": 9.38, "resistivity_times_mean_free_path_1e-16_ohm_m2": 32.8, "lowest_plasma_frequency_eV": 0.17, "highest_plasma_frequency_eV": 5.54, "resistivity_times_mean_free_path_along_best_axis_1e-16_ohm_m2": 21.9, "resistivity_times_mean_free_path_along_worst_axis_1e-16_ohm_m2": null}, "ground_state": {"method": "r²SCAN+rVV10", "program": "dft", "energy_above_hull_meV_per_atom": 9, "magnetic_order": "none"}, "notes_on_the_results": {"notes": ["The plasma frequency is 5.54 eV in the ab plane and 0.17 along c, with a root mean square of 4.53. On their own k-mesh, these sums have 0.25 states per eV and atom at the Fermi level.", "The resistivity times λ is 21.9 × 10⁻¹⁶ Ω m² in the ab plane and 3700 along c, with a harmonic mean of 32.8. A product of over 999 isn't given as a value, since it is only rough, and the k-mesh's noise can make it far too low.", "A plasma frequency under 0.2 eV may be mostly the k-mesh's noise.", "The remaining notes are on the crystal's structure and ground state.", "Spin–orbit coupling takes the ground state's density of states at the Fermi level from 0.20 to 0.16 per eV per atom."]}, "run_times": {"this_property": ["r²SCAN+rVV10 single point with band energies (8 atoms, 243 k-points, bands at 45 k-points): 18 s on 4 vCPUs (AMD EPYC).", "r²SCAN+rVV10 single point with band energies, 21 runs (8 atoms, 243 k-points): from 18 s (bands at 320 k-points) to 3.3 min (bands at 1,639 k-points) on 16 vCPUs, summing to 17 min.", "BoltzTraP2, band interpolation and Boltzmann transport, 5 runs (8 atoms, 5 bands): from 7 s (45 irreducible k-points) to 21 s (1,624 irreducible k-points) on 4 vCPUs (AMD EPYC), summing to 49 s.", "BoltzTraP2, band interpolation and Boltzmann transport, 2 runs (8 atoms, 5 bands): 92 s (4,645 irreducible k-points) and 12 min (13,107 irreducible k-points) on 32 vCPUs (AMD EPYC).", "Together these used 12 vCPU-hours."]}}